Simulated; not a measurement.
{"material": "amorphous SiO₂/largely crystalline HfO₂ with an oxide layer of 75% P and 25% Zr", "family": "dipole layers between amorphous silica and largely crystalline hafnia", "design": {"dopant": "Zr", "codopant": "P", "share": 75}, "added_cations_1e14_per_cm2": {"P": 5.44, "Zr": 1.81}, "method": "Learned potentials made this structure. NEP89 quenched the two films, and PET-MAD relaxed them, and then, with every mass set to 25 u, melted the middle of the stack at 5000 K, held it at 3200 K for 4.5 ps, cooled it to 1400 K in 9 ps and then to 100 K, and relaxed it. r²SCAN at 500 eV (PAW, Γ point, dipole correction) then relaxed it for up to 12 steps, towards 0.12 eV/Å. Atoms tagged 0 stayed where the potentials put them, and those tagged 2 moved as one body. The undoped stacks' and crystalline oxides' values were calculated beforehand in the DFT code, with the same PAW files. A threshold shift is the vacuum step of a blank, which is the same stack with a layer of HfO₂, less this stack's. In trials with P alone, no chain of bonds joined the silica to the hafnia in 3 of 16 cells. The shift of such a cell is that of two separate faces with the oxide between them, and not of a bonded gate stack.", "check_against_measurements": "This method missed its check: for six elements, differences between mean shifts were 0.32 V off, where 0.25 was allowed and predicting no change gives 0.44. That supports a large change's direction, and not its size. The other quantities are unchecked. No measured shift was compared for P. No measured shift was compared for Zr.", "limits": "There is no silicon channel, gate metal or fixed charge, and the layer was put at the interface by hand. The potentials have no explicit long-range electrostatics. PET-MAD's energies favour large dipoles more than r²SCAN's do, so it probably exaggerates differences between layers. The slab's free faces can set its gap. The melt's height is fixed by an assumed volume for each oxide, which the added thickness mostly repeats.", "note": "This is one small glass. Its step scatters from glass to glass by 0.6 to 1.2 V, depending on the layer, so only the mean of many is a prediction. A state's shares are as the DFT code divides it among the atoms, and another division would give other shares.", "zero_of_the_shifts": "The blank only adds HfO₂ to HfO₂, which should shift nothing, yet its vacuum step lies 0.26 ± 0.05 V from that of the stack with no layer, for an unknown cause. So the zero of these shifts is unsure by about that much, and those from the blank were mostly more negative than the measured ones.", "threshold_shift_of_all_cells_V": {"mean": -0.471, "standard_error": 0.108, "cells": 128, "mean_from_the_stack_with_no_layer": -0.206}, "r2SCAN": {"vacuum_step_hafnia_less_silica_eV": -0.714, "slab_gap_eV": 4.442, "highest_filled_state_shares": {"O": 0.94, "Si": 0.0, "Hf": 0.05, "P": 0.0, "Zr": 0.0}, "lowest_empty_state_shares": {"O": 0.38, "Si": 0.0, "Hf": 0.61, "P": 0.0, "Zr": 0.0}, "threshold_shift_V": -0.857, "largest_force_left_eV_per_angstrom": 0.047, "dopants": {"P": {"effective_coordination_number": 3.93, "oxygen_bond_angstrom": 1.537, "share_of_its_oxygens_on_Si": 0.0, "share_of_its_oxygens_on_Hf": 0.7}, "Zr": {"effective_coordination_number": 4.17, "oxygen_bond_angstrom": 2.014, "share_of_its_oxygens_on_Si": 0.1, "share_of_its_oxygens_on_Hf": 0.4}}, "Si_O_Si_bridges": 48, "oxygens_on_one_Si": 0, "O_O_bonds": 0}, "structure_from_the_learned_potentials": {"cell_angstrom": [10.5, 10.5, 30.0], "elements": "O Si Si O O Si Si O O Si O O O O O O Si Si O O O O O Si O O O O O Si O O Si Si Si O O O O O Si O Si O O Si O Si O O O O O O Si Si Si O Si O Si O O O O O Si Si Si O O O O O O O Hf O O Hf Hf O Hf O Hf O O Hf O O O Hf O O Hf O Hf O O Hf O O O O Hf O O O Hf Hf O O O Hf O Hf O Hf O O O Hf O Hf O Hf O O O Hf O O Hf O O Hf O Hf O O O Hf O O P P O P P O O O O Zr O O O O O O O O P O O O O O Zr O P", "tags": "011101101001001000001100111100000101100011010011010001100011010011011000122121121211212112122221111211222212211222212111211221121211122122112122111111111111111111111111111", "positions_angstrom": [[3.617, 1.126, 7.312], [0.239, 0.831, 11.44], [7.903, 0.691, 11.781], [7.962, 0.788, 10.153], [2.63, 7.328, 5.486], [7.05, 5.6, 11.57], [3.094, 1.383, 11.373], [6.095, 4.151, 5.723], [7.303, 6.885, 12.603], [1.507, 3.139, 6.109], [9.418, 0.23, 5.94], [2.273, 8.484, 9.946], [2.141, 4.634, 5.87], [0.182, 6.115, 5.932], [6.088, 2.868, 10.08], [10.441, 2.784, 5.776], [6.279, 2.517, 5.913], [1.749, 6.162, 6.262], [7.219, 9.412, 6.791], [8.988, 1.961, 7.863], [3.474, 10.322, 11.63], [9.398, 1.075, 12.331], [2.459, 2.173, 5.212], [8.832, 9.543, 6.892], [6.3, 4.307, 12.205], [4.557, 8.077, 11.148], [8.464, 7.919, 10.51], [2.03, 8.14, 12.402], [9.32, 8.074, 6.496], [2.61, 7.685, 8.581], [4.846, 8.746, 6.253], [6.202, 2.205, 7.512], [6.778, 5.261, 6.713], [8.143, 8.177, 12.084], [9.443, 6.507, 6.868], [10.474, 1.354, 9.927], [6.753, 1.678, 12.322], [1.699, 2.822, 7.704], [9.465, 6.393, 8.499], [7.808, 2.2, 5.461], [0.521, 8.187, 11.773], [6.063, 6.161, 10.407], [3.26, 8.761, 6.029], [0.242, 6.91, 10.801], [5.09, 1.649, 5.196], [9.194, 1.832, 6.238], [2.917, 1.598, 9.786], [3.118, 8.786, 11.323], [9.324, 9.931, 8.391], [8.495, 5.349, 10.806], [3.969, 6.852, 8.895], [2.619, 8.9, 7.507], [6.53, 4.688, 8.213], [0.343, 9.708, 11.274], [5.817, 2.834, 11.672], [3.077, 2.262, 8.34], [6.088, 8.315, 7.159], [6.265, 6.781, 6.668], [9.301, 6.571, 10.082], [1.59, 1.514, 12.013], [3.602, 1.123, 5.682], [4.252, 2.391, 11.918], [8.343, 5.433, 6.369], [1.749, 6.509, 7.869], [7.537, 9.649, 12.215], [9.692, 8.1, 12.878], [5.746, 3.326, 8.59], [9.172, 0.902, 9.073], [5.193, 7.36, 9.824], [5.972, 8.356, 8.792], [3.092, 10.142, 5.179], [4.138, 3.494, 8.44], [6.564, 0.784, 19.148], [0.233, 7.884, 22.798], [0.282, 9.636, 24.752], [9.68, 8.455, 18.839], [1.648, 9.634, 23.277], [2.184, 7.493, 19.229], [9.322, 0.844, 18.897], [6.897, 2.627, 23.296], [10.46, 8.013, 20.627], [5.485, 0.882, 22.807], [9.626, 2.306, 17.563], [4.091, 2.847, 20.576], [9.488, 4.378, 24.388], [2.421, 4.877, 19.316], [8.34, 9.631, 24.818], [10.489, 4.246, 20.566], [8.866, 7.614, 16.324], [8.008, 4.377, 23.009], [1.406, 0.89, 19.506], [6.897, 6.128, 23.296], [3.083, 9.632, 24.812], [8.342, 6.131, 24.818], [1.648, 2.633, 23.275], [6.681, 9.628, 21.145], [5.72, 7.834, 20.672], [6.128, 3.351, 16.585], [9.3, 2.787, 20.923], [6.9, 9.629, 23.291], [1.462, 9.378, 21.06], [3.8, 0.87, 19.089], [5.527, 2.627, 24.768], [5.481, 4.377, 22.809], [1.646, 6.134, 23.277], [2.763, 7.884, 22.993], [9.6, 6.103, 20.059], [8.011, 7.879, 23.004], [9.487, 7.88, 24.387], [5.534, 4.252, 20.755], [6.573, 6.035, 21.208], [5.482, 7.873, 22.809], [8.341, 2.627, 24.821], [9.489, 0.881, 24.386], [5.527, 6.126, 24.768], [2.585, 9.722, 19.379], [0.231, 4.382, 22.796], [5.303, 0.918, 20.552], [3.159, 0.404, 15.829], [9.347, 9.725, 20.96], [0.284, 2.633, 24.753], [2.544, 2.592, 19.299], [6.543, 2.621, 21.195], [4.23, 4.381, 24.39], [5.526, 9.63, 24.759], [1.998, 3.206, 15.702], [1.522, 6.202, 21.149], [2.765, 0.882, 22.991], [3.709, 2.832, 14.813], [4.23, 7.88, 24.39], [4.304, 9.245, 20.313], [7.099, 7.866, 19.181], [10.318, 1.079, 20.72], [2.761, 4.386, 22.994], [0.283, 6.131, 24.754], [7.941, 9.836, 19.304], [0.236, 0.887, 22.796], [4.231, 0.88, 24.388], [6.166, 0.552, 15.628], [1.412, 2.78, 21.165], [8.014, 0.88, 23.001], [8.698, 6.813, 18.14], [3.084, 2.632, 24.804], [3.084, 6.134, 24.809], [10.094, 4.114, 14.448], [1.744, 0.074, 16.284], [0.972, 3.644, 13.925], [0.737, 6.061, 16.166], [7.594, 0.116, 16.01], [8.891, 4.006, 13.635], [10.17, 3.491, 15.897], [8.299, 9.83, 14.872], [1.067, 7.497, 15.833], [4.696, 1.915, 16.181], [1.814, 9.644, 17.485], [7.313, 5.568, 17.187], [1.05, 1.461, 16.618], [1.972, 5.16, 16.159], [3.238, 2.841, 17.36], [7.579, 9.754, 17.257], [0.827, 9.987, 15.198], [10.338, 5.688, 14.867], [6.849, 4.191, 17.637], [5.874, 4.39, 18.803], [10.447, 5.855, 17.443], [8.455, 1.366, 16.223], [0.46, 3.28, 18.795], [4.069, 6.314, 20.495], [9.883, 8.523, 15.048], [8.11, 3.469, 18.162], [2.609, 6.22, 19.983]]}, "structure_after_r2SCAN": {"cell_angstrom": [10.5, 10.5, 30.0], "elements": "O Si Si O O Si Si O O Si O O O O O O Si Si O O O O O Si O O O O O Si O O Si Si Si O O O O O Si O Si O O Si O Si O O O O O O Si Si Si O Si O Si O O O O O Si Si Si O O O O O O O Hf O O Hf Hf O Hf O Hf O O Hf O O O Hf O O Hf O Hf O O Hf O O O O Hf O O O Hf Hf O O O Hf O Hf O Hf O O O Hf O Hf O Hf O O O Hf O O Hf O O Hf O Hf O O O Hf O O P P O P P O O O O Zr O O O O O O O O P O O O O O Zr O P", "tags": "011101101001001000001100111100000101100011010011010001100011010011011000122121121211212112122221111211222212211222212111211221121211122122112122111111111111111111111111111", "positions_angstrom": [[3.617, 1.126, 7.312], [0.245, 0.859, 11.43], [7.909, 0.701, 11.788], [7.966, 0.788, 10.157], [2.63, 7.328, 5.486], [7.051, 5.614, 11.577], [3.092, 1.396, 11.373], [6.095, 4.151, 5.723], [7.301, 6.909, 12.59], [1.507, 3.139, 6.109], [9.418, 0.23, 5.94], [2.275, 8.487, 9.942], [2.141, 4.634, 5.87], [0.182, 6.115, 5.932], [6.083, 2.866, 10.079], [10.441, 2.784, 5.776], [6.279, 2.517, 5.913], [1.749, 6.162, 6.262], [7.219, 9.412, 6.791], [8.988, 1.961, 7.863], [3.458, 10.334, 11.623], [9.406, 1.085, 12.326], [2.459, 2.173, 5.212], [8.832, 9.543, 6.892], [6.302, 4.315, 12.201], [4.55, 8.092, 11.144], [8.462, 7.945, 10.502], [2.019, 8.159, 12.404], [9.32, 8.074, 6.496], [2.61, 7.685, 8.581], [4.846, 8.746, 6.253], [6.202, 2.205, 7.512], [6.778, 5.261, 6.713], [8.144, 8.197, 12.078], [9.443, 6.507, 6.868], [10.478, 1.365, 9.914], [6.761, 1.694, 12.318], [1.699, 2.822, 7.704], [9.465, 6.393, 8.499], [7.808, 2.2, 5.461], [0.508, 8.216, 11.782], [6.051, 6.165, 10.414], [3.26, 8.761, 6.029], [0.228, 6.938, 10.812], [5.09, 1.649, 5.196], [9.194, 1.832, 6.238], [2.919, 1.602, 9.784], [3.109, 8.794, 11.326], [9.324, 9.931, 8.391], [8.48, 5.368, 10.79], [3.969, 6.852, 8.895], [2.619, 8.9, 7.507], [6.53, 4.688, 8.213], [0.37, 9.738, 11.266], [5.817, 2.844, 11.672], [3.077, 2.262, 8.34], [6.088, 8.315, 7.159], [6.265, 6.781, 6.668], [9.297, 6.588, 10.082], [1.59, 1.551, 12.009], [3.602, 1.123, 5.682], [4.254, 2.396, 11.925], [8.343, 5.433, 6.369], [1.749, 6.509, 7.869], [7.531, 9.665, 12.23], [9.68, 8.184, 12.875], [5.746, 3.326, 8.59], [9.172, 0.902, 9.076], [5.188, 7.366, 9.83], [5.972, 8.356, 8.792], [3.092, 10.142, 5.179], [4.138, 3.494, 8.44], [6.666, 1.2, 19.167], [0.34, 8.286, 22.819], [0.389, 10.037, 24.774], [9.836, 8.88, 18.847], [1.755, 10.035, 23.299], [2.286, 7.897, 19.215], [9.405, 1.264, 18.943], [7.004, 3.028, 23.318], [10.594, 8.443, 20.661], [5.592, 1.283, 22.829], [9.711, 2.718, 17.594], [4.182, 3.283, 20.583], [9.595, 4.779, 24.41], [2.489, 5.28, 19.317], [8.447, 10.033, 24.839], [10.604, 4.64, 20.599], [8.981, 8.027, 16.338], [8.115, 4.778, 23.031], [1.51, 1.254, 19.467], [7.003, 6.529, 23.317], [3.19, 10.033, 24.833], [8.449, 6.533, 24.839], [1.754, 3.034, 23.296], [6.778, 10.045, 21.166], [5.832, 8.236, 20.691], [6.342, 3.841, 16.568], [9.419, 3.186, 20.968], [7.007, 10.03, 23.313], [1.597, 9.785, 21.063], [3.915, 1.283, 19.145], [5.633, 3.029, 24.79], [5.588, 4.778, 22.831], [1.753, 6.535, 23.299], [2.87, 8.286, 23.015], [9.745, 6.512, 20.054], [8.118, 8.28, 23.026], [9.594, 8.281, 24.409], [5.626, 4.663, 20.778], [6.674, 6.434, 21.228], [5.589, 8.274, 22.83], [8.448, 3.028, 24.843], [9.596, 1.282, 24.408], [5.634, 6.527, 24.79], [2.725, 10.116, 19.346], [0.338, 4.784, 22.818], [5.425, 1.342, 20.582], [2.983, 1.212, 15.483], [9.46, 10.127, 20.99], [0.391, 3.034, 24.775], [2.644, 2.981, 19.302], [6.638, 3.033, 21.209], [4.337, 4.782, 24.411], [5.633, 10.031, 24.78], [2.168, 3.464, 15.603], [1.655, 6.616, 21.165], [2.872, 1.283, 23.013], [3.983, 3.442, 14.819], [4.337, 8.282, 24.411], [4.414, 9.623, 20.293], [7.261, 8.269, 19.245], [10.451, 1.486, 20.731], [2.868, 4.787, 23.015], [0.39, 6.533, 24.776], [8.043, 10.254, 19.343], [0.343, 1.288, 22.817], [4.338, 1.281, 24.41], [6.207, 0.935, 15.703], [1.523, 3.148, 21.174], [8.12, 1.281, 23.023], [8.866, 7.23, 18.192], [3.191, 3.034, 24.826], [3.191, 6.536, 24.83], [10.164, 4.375, 14.425], [1.796, 0.568, 16.219], [1.045, 3.872, 13.912], [0.808, 6.369, 16.071], [7.644, 0.49, 16.065], [8.992, 4.24, 13.568], [10.189, 3.808, 15.876], [8.325, 10.226, 14.899], [1.127, 7.804, 15.692], [4.9, 2.48, 16.189], [2.241, 10.133, 17.327], [7.383, 6.076, 17.259], [1.062, 1.86, 16.731], [2.021, 5.439, 16.074], [3.365, 3.209, 17.352], [7.642, 10.105, 17.297], [0.812, 10.394, 15.261], [10.4, 5.954, 14.791], [6.988, 4.676, 17.681], [5.964, 4.77, 18.811], [10.535, 6.221, 17.37], [8.49, 1.74, 16.311], [0.554, 3.653, 18.84], [4.177, 6.708, 20.467], [9.92, 8.9, 15.022], [8.261, 3.984, 18.203], [2.709, 6.624, 19.975]]}, "run_times": ["melt and quench of 2 cells with the learned potential PET-MAD, 64 runs (171 atoms): 2,041 to 5,690 s each on 4 vCPUs (AMD EPYC, Intel Xeon).", "r²SCAN relaxation, 128 runs (171 atoms): 149 to 889 s each on 16 vCPUs (AMD EPYC, Intel Xeon).", "HSE06 single point, 4 runs (171 atoms): 454 to 640 s each on 16 vCPUs (AMD EPYC, Intel Xeon)."]}